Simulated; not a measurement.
{"formula": "CuAuAl", "space_group": "C2/m", "property": "orbital make-up of the electronic states", "method": {"name": "r²SCAN, with Löwdin's projections of the states", "program": "our DFT code", "known_error": "In our tests on 61 crystals, our DFT code and VASP agreed within 0.05 eV on a centre and 1 point on a share nine times in ten, but another choice of orbitals often changes a share by 10 to 60% of itself, and typically moves a centre by 0.1 eV, or by 0.3 for an early metal's d and 0.7 for a metal's p."}, "notes": ["Our DFT code projects the states on free atoms' orbitals, made orthogonal by Löwdin's method, and our own script averages over energy, so counts and shares are approximate.", "A shell's centre is the mean energy of the middle 80% of its filled states, over all its element's atoms, and its marks are the means around their 10% and 90% points. Its count includes its share of the bonds, so a formally empty shell has one too.", "Energies are from the Fermi level, and states are counted down to −12 eV, or −17 for Al 3p. A shell may have gaps between its marks, so its centre is a mean and needn't be a level. Weight in a distant band can pull a mark far out, and the centre too.", "Densities of states are of both spins, and are converged to about 5%, except beside narrow peaks and in dips. Those at the Fermi level are averaged over about 0.1 eV, so beside a steep edge they take in its tail.", "The rest of the states lies in shells that aren't named, such as most elements' outer s, or in no orbital, as between the atoms. Most metals' empty p shells aren't projected on, so their neighbours' counts and shares take in part of that weight.", "These states are calculated without spin–orbit coupling, which would split Au 5d."], "caution": "The crystal's structure or ground state is in some doubt; see the notes after the results.", "structure": {"cell": {"a": 8.335, "b": 3.624, "c": 6.428, "beta": 105.52}, "sites": [["Cu", "4i", 0.1405, 0, 0.4346], ["Au", "4i", 0.4039, 0, 0.2651], ["Al", "4i", 0.3247, 0, 0.854]], "relaxed_in": "r²SCAN", "starting_structure": "a calculated one from the Alexandria database"}, "values": {"filled_shells": {"Cu 3d": {"electrons_per_atom": 9.8, "centre_eV": -3.03, "lower_mark_eV": -4.6, "upper_mark_eV": -2.1}, "Au 5d": {"electrons_per_atom": 9.6, "centre_eV": -5.77, "lower_mark_eV": -7.0, "upper_mark_eV": -3.7}, "Al 3p": {"electrons_per_atom": 2.3, "centre_eV": -4.12, "lower_mark_eV": -8.0, "upper_mark_eV": -0.7}}, "states_at_the_fermi_level_per_eV_per_atom": 0.27, "mean_states_per_eV_per_atom_in_ranges_from_the_fermi_level": {"−1.5 to 0 eV": 0.33, "−0.3 to 0 eV": 0.28, "0 to 0.3 eV": 0.27, "0 to 1.5 eV": 0.26}, "shares_at_the_fermi_level_percent": {"Al 3p": 41, "Cu 3d": 12, "Au 5d": 9, "the rest": 38}, "states_at_the_fermi_level_per_eV_per_atom_of_its_element": {"Cu 3d": 0.097, "Au 5d": 0.072, "Al 3p": 0.33}}, "ground_state": {"method": "r²SCAN", "program": "our DFT code", "energy_above_hull_meV_per_atom": 20, "magnetic_order": "none"}, "notes_on_the_results": {"notes": ["Within 1.5 eV of the Fermi level the density of states, per eV and atom and averaged over about 0.1 eV, is highest (0.40) at the lower end of that range. Within 1.5 eV of the Fermi level it is lowest (0.24) at +1.35 eV.", "The remaining notes are on the crystal's structure and ground state.", "Another structure of this formula, one from Alexandria in space group I4mm, lies 6 meV per atom below the crystal."]}, "run_times": {"this_property": ["Our DFT code, r²SCAN single point with density of states (6 atoms, 726 k-points, 4,400-point k-mesh for the density of states): 39 s on 16 vCPUs (Intel Xeon)."]}}